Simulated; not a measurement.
{"formula": "SrMn(SeO3)2", "space_group": "P2_1/c", "property": "magnetocrystalline anisotropy and orbital moments", "method": {"name": "r²SCAN with spin–orbit coupling, in the projected form, by second variation, without the spins' canting", "program": "dft", "known_error": "On insulators with first-row d³ or high-spin d⁵ ions in our tests, it missed the measured anisotropy by up to 0.35 meV per magnetic atom. On eight of those in the DFT code, second variation missed by up to 0.13 meV, which was half of that crystal's measured value, and gave the wrong sign for one with a tiny anisotropy. r²SCAN has no unique form for spins that can tilt. On 60 random magnets with small cells, in the DFT code but with older PAW data and coarser k-meshes, the spin–orbit part in its multicollinear form, which we trust less, differed from the projected form's by a median of 21%, and had the other sign for 6."}, "notes": ["Spin–orbit coupling is added to the collinear state by second variation. In r²SCAN the spin moments within atomic spheres are Mn ±4.14 μB. This calculation leaves out the U, so its moments and gap differ from the ground state's. Without spin–orbit coupling, and on a rough k-mesh, the gap is about 3.3 eV.", "The anisotropy is for 0 K, and includes the dipolar energy.", "The remaining notes are on the crystal's structure and ground state.", "In our tests on oxides, the gap in r²SCAN with a U missed measured ones by 0.5 eV on average, and was about as often too wide as too narrow.", "r²SCAN+U can choose the wrong magnetic order, or give one to a crystal that really has none."], "caution": "Some of these results are doubtful; see the notes after them.", "values": {"anisotropy_constant_MJ_per_m3": 0.064, "anisotropy_energy_meV_per_magnetic_atom": 0.064, "easy_axis": "b", "hard_axis": "[1 0 −0.22]", "direction_is_clear_of_the_known_error": false}, "structure": {"cell": {"a": 4.467, "b": 14.817, "c": 10.333, "beta": 111.58}, "sites": [["Sr", "4e", 0.2054, 0.1167, 0.4621], ["Mn", "4e", 0.0169, 0.1549, 0.7841], ["Se", "4e", 0.1414, 0.6981, 0.4288], ["Se", "4e", 0.4519, -0.0014, 0.2226], ["O", "4e", 0.0742, 0.5114, 0.7246], ["O", "4e", 0.0962, 0.2012, 0.243], ["O", "4e", 0.1273, 0.1998, 0.9893], ["O", "4e", 0.2318, 0.6885, 0.9391], ["O", "4e", 0.3452, 0.5328, 0.1108], ["O", "4e", 0.4608, 0.1157, 0.7623]], "relaxed_in": "r²SCAN+U (U = 1.7 eV on Mn)", "starting_structure": "a measured one from the Crystallography Open Database"}, "ground_state": {"method": "r²SCAN+U", "program": "dft", "energy_above_hull_meV_per_atom": 0, "magnetic_order": "antiferromagnetic"}, "notes_on_the_results": {"notes": ["In the calculated order, spins are opposed in all of the Mn–Mn pairs at 4.47 Å and in all at 5.89 Å. The real crystal's pattern can be another.", "The easiest direction comes out as b. Spins along [1 0 0.59] cost 0.064 meV per magnetic atom more, and along [1 0 −0.22], the hardest, 0.097. The barrier between the first two is K = 0.064 MJ/m³. In our tests on insulators semilocal functionals have missed by as much as this K, so which direction is easiest is in some doubt.", "In meV per magnetic atom, the energy along [1 0 0.59] less that along b is made of +0.062 from spin–orbit coupling in second variation and +0.001 from the dipolar fields between the atoms (without a sample's shape). Half the change in each element's spin–orbit energy is Sr −0.001, Mn +0.039, Se +0.021, O +0.003. That splits what two elements cause together equally between them, and would add up to the first part if second order were exact.", "Orbital moments projected on orthogonalised (Löwdin) atomic orbitals are all under 0.002 μB.", "The dipolar part is summed over the spin density of the run without spin–orbit coupling. It leaves out each atom's field on itself, taking an atom to be all the points that lie nearest to it. With touching spheres as the atoms, it would be −0.002 meV per magnetic atom, in place of +0.001.", "In its projected form, r²SCAN sees the spin density only along the direction that is being tested, so a tilt of the spins away from that direction has no exchange field. Symmetry lets the spins cant when they lie along some of these directions. The projected form leaves out the energy of that canting, which can exceed the whole anisotropy, and reverse its sign. Second variation in the multicollinear form, which includes canting but can also give an ion a false anisotropy, above all one of spin ½, would make the whole energy along [1 0 0.59] less that along b +0.074 meV per magnetic atom, in place of +0.064.", "The finest k-mesh has 96 points, with a smearing of 0.05 eV. The directions are compared by their free energies at that smearing. The PAW data and the cutoff, of 594 eV, are the defaults of the DFT code."]}, "run_times": {"this_property": ["r²SCAN single point (80 atoms, 12 k-points, spin-polarised): 26 s on 16 vCPUs (Intel Xeon).", "NumPy and SciPy, dipolar sum over the spin density: 42 s on 16 vCPUs (Intel Xeon).", "r²SCAN single point with force-theorem magnetic anisotropy, continued from the converged state, 3 runs (80 atoms, 12 k-points, spin-polarised): from 2.6 min to 11 min (96-point k-mesh for the non-self-consistent bands) on 16 vCPUs (Intel Xeon), summing to 23 min.", "Together these used 6.3 vCPU-hours."]}}